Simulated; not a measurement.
{"material": "amorphous Hf₈₃Y₁₂Si₅ oxide", "family": "amorphous high-κ oxides", "design": {"base": "Hf", "second": "Y", "second_percent": 12, "third": "Si", "third_percent": 5, "fourth": null, "fourth_percent": 0, "nitrogen": 0}, "nominal_atomic_percent": {"Hf": 28.23, "O": 65.99, "Si": 1.7, "Y": 4.08}, "method": "One cell of this glass, which learned potentials quenched from the melt and DFT then relaxed. One cell's values scatter about the glass's. Springs kept the hot anions from pairing. So fast a quench leaves more disorder than a real glass has, and the composition may really crystallise or unmix. VASP then calculated the cells in r²SCAN+rVV10 at one k-point, without spin. A cell counts as relaxed if no force is over 0.15 eV/Å. A learned potential proposes how the ions follow a strain or a field, and directions in which it slides are pinned. That can leave one cell's modulus a fifth too high. The moduli are Voigt's averages, an upper bound. Neighbours are counted within 1.32 times the cation's usual distance to its three nearest anions, and their means are over the cations. The mean bond length averages each kind of bond's median. The formation energy is from the elements' crystals and molecules, whose runs had their own cutoff and k-meshes, with no correction. The electrons' responses are plain r²SCAN's. The spectrum is of independent electrons on a finer mesh, with the empty bands raised by HSE06's shift. Tauc's line is fitted where α is 30,000 to 200,000 per cm, and no gap is given where it ends well below the cells' lowest transitions. The index is at 633 nm, from ε∞ in a finite field, with that spectrum's dispersion.", "check_against_measurements": {"summary": "Against measurements on dense films and bulk glasses of oxides and oxynitrides, this method's mean error, and its root-mean-square error in a change, were: density 1% low and 5% (45 cases); Young's modulus 18% low and 21% (29 cases); index 1% high and 3% (34 cases); dielectric constant κ 3% low and 37% (76 cases); Tauc gap 13% low and 23% (31 cases, and 1 with no value). Over amorphous materials of all sorts, they were 1% high and 2% for 50 bond lengths, and 1% high and 13% for 53 coordination numbers. No formation energy or thermal conductivity was compared.", "properties": {"density": {"bar": "met", "least_change_taken_as_resolved": "12%"}, "Young's modulus": {"bar": "missed, with an error in a change of 21% (23% among films), against a bar of 11% and 64% for predicting no change", "least_change_taken_as_resolved": "26%"}, "refractive index": {"bar": "missed, with an error in a change of 4.1% among films, against a bar of 3.5% and 19% for predicting no change", "least_change_taken_as_resolved": "7%"}, "dielectric constant κ": {"bar": "missed, with an error in a change of 37% (45% among films), against a bar of 15% and 90% for predicting no change", "least_change_taken_as_resolved": "57%"}, "Tauc gap": {"bar": "missed, with an error in a change of 23%, against a bar of 9% and 39% for predicting no change", "least_change_taken_as_resolved": "26%"}, "mean bond length": {"bar": "missed, with an error in a change of 2.7% among films, against a bar of 2% and 22% for predicting no change", "least_change_taken_as_resolved": "4%"}, "mean coordination number": {"bar": "missed, with an error in a change of 13% (15% among films), against a bar of 10% and 69% for predicting no change", "least_change_taken_as_resolved": "17%"}}}, "atoms_in_the_cell": {"Hf": 28, "O": 66, "Si": 2, "Y": 4}, "density_g_per_cm3": 8.812, "youngs_modulus_gpa": 167.478, "mean_coordination": 6.471, "mean_bond_length_angstrom": 2.124, "formation_energy_ev_per_atom": -3.727, "static_dielectric_constant": 18.998, "refractive_index": 2.073, "tauc_gap_ev": 5.488, "bulk_modulus_gpa": 144.636, "shear_modulus_gpa": 64.069, "electronic_dielectric_constant": 4.179, "hse06_gap_between_levels_at_gamma_ev": 5.429, "failures": [], "structure_from_the_learned_potential": {"cubic_cell_side_angstrom": 10.738, "positions_angstrom": {"Hf": [[7.107, 2.626, 10.421], [4.088, 5.31, 0.77], [7.337, 0.75, 7.645], [0.228, 6.344, 6.953], [4.241, 10.702, 7.615], [0.966, 4.302, 9.44], [8.407, 8.409, 8.272], [10.238, 1.069, 9.442], [6.992, 4.87, 2.531], [2.479, 5.713, 4.267], [5.916, 8.651, 10.318], [3.909, 2.906, 8.952], [7.999, 6.525, 5.581], [8.429, 4.003, 7.531], [8.724, 6.164, 10.701], [5.215, 0.591, 2.381], [9.805, 7.8, 3.324], [1.833, 8.762, 5.328], [10.157, 2.91, 1.468], [2.995, 7.589, 8.38], [3.096, 2.895, 2.699], [1.721, 2.22, 6.29], [6.872, 9.628, 4.8], [8.303, 10.654, 1.852], [10.291, 10.396, 6.415], [0.356, 8.526, 0.372], [5.83, 5.525, 8.612], [3.61, 8.629, 2.681]], "O": [[10.4, 4.39, 7.845], [4.698, 4.149, 7.625], [4.432, 6.586, 9.761], [5.4, 3.985, 10.139], [10.032, 4.142, 3.153], [3.583, 1.363, 1.379], [7.079, 0.59, 3.458], [8.999, 4.503, 5.547], [10.672, 9.402, 4.518], [4.284, 9.271, 9.179], [6.894, 5.279, 6.833], [7.059, 7.203, 9.293], [3.673, 7.642, 4.638], [10.099, 9.61, 1.863], [7.377, 9.353, 0.671], [7.051, 6.241, 0.987], [9.95, 6.958, 5.168], [4.745, 6.963, 7.212], [2.615, 4.879, 2.41], [7.252, 2.543, 6.549], [6.504, 1.246, 0.987], [8.105, 6.286, 3.551], [8.01, 8.55, 6.291], [8.978, 1.369, 0.36], [1.919, 9.306, 1.64], [8.444, 2.229, 8.787], [2.02, 8.274, 9.985], [2.084, 3.297, 7.999], [5.883, 10.66, 6.399], [8.028, 3.663, 1.286], [1.314, 0.34, 5.612], [3.005, 9.28, 7.002], [8.205, 9.042, 3.428], [0.827, 5.036, 5.323], [3.723, 1.706, 6.644], [4.572, 1.917, 3.727], [7.694, 4.654, 9.333], [5.089, 4.187, 2.051], [1.222, 2.251, 2.33], [9.121, 10.392, 8.232], [6.19, 7.501, 5.048], [2.83, 4.119, 10.372], [5.825, 1.628, 8.836], [6.795, 3.661, 4.101], [1.406, 7.345, 3.661], [4.44, 5.384, 5.025], [2.129, 6.924, 6.381], [10.021, 7.027, 1.446], [0.242, 1.299, 7.584], [10.192, 4.73, 0.077], [10.623, 2.598, 5.214], [2.672, 9.933, 3.949], [0.523, 10.376, 10.267], [8.447, 0.32, 5.78], [2.667, 3.391, 4.703], [4.623, 9.607, 1.091], [5.245, 9.606, 3.552], [6.799, 9.691, 8.765], [9.002, 6.515, 7.542], [0.224, 8.601, 7.059], [1.442, 6.153, 8.677], [0.51, 2.501, 10.402], [3.205, 1.006, 9.045], [9.556, 1.38, 2.807], [9.639, 7.822, 9.809], [4.175, 6.954, 1.825]], "Si": [[10.368, 4.121, 4.718], [4.801, 6.884, 5.579]], "Y": [[8.304, 2.165, 4.497], [0.851, 0.128, 3.063], [2.874, 10.385, 10.653], [5.102, 3.263, 5.533]]}}, "structure_relaxed_by_dft": {"cubic_cell_side_angstrom": 10.68, "positions_angstrom": {"Hf": [[7.072, 2.606, 10.362], [4.082, 5.283, 0.763], [7.308, 0.735, 7.601], [0.233, 6.314, 6.92], [4.249, 10.648, 7.605], [0.965, 4.292, 9.389], [8.37, 8.349, 8.222], [10.185, 1.072, 9.385], [6.901, 4.862, 2.515], [2.466, 5.691, 4.232], [5.876, 8.575, 10.285], [3.881, 2.884, 8.917], [7.955, 6.472, 5.532], [8.392, 3.993, 7.487], [8.622, 6.125, 10.657], [5.179, 0.58, 2.382], [9.771, 7.763, 3.308], [1.843, 8.757, 5.316], [10.119, 2.914, 1.444], [2.987, 7.554, 8.333], [3.108, 2.897, 2.68], [1.72, 2.207, 6.263], [6.835, 9.579, 4.776], [8.262, 10.595, 1.849], [10.233, 10.339, 6.387], [0.346, 8.455, 0.358], [5.798, 5.496, 8.567], [3.582, 8.572, 2.666]], "O": [[10.358, 4.352, 7.789], [4.647, 4.142, 7.595], [4.418, 6.573, 9.723], [5.373, 3.961, 10.099], [10.01, 4.154, 3.108], [3.556, 1.338, 1.373], [7.032, 0.593, 3.446], [8.954, 4.457, 5.494], [10.613, 9.381, 4.504], [4.258, 9.221, 9.146], [6.836, 5.237, 6.777], [7.039, 7.151, 9.236], [3.647, 7.624, 4.626], [10.057, 9.549, 1.85], [7.386, 9.279, 0.631], [6.857, 6.209, 0.935], [9.905, 6.92, 5.138], [4.732, 6.935, 7.182], [2.574, 4.868, 2.376], [7.198, 2.534, 6.511], [6.482, 1.227, 0.991], [8.056, 6.262, 3.499], [7.983, 8.503, 6.25], [8.926, 1.386, 0.347], [1.897, 9.242, 1.639], [8.4, 2.214, 8.731], [2.022, 8.203, 9.959], [2.075, 3.284, 7.959], [5.854, 10.61, 6.345], [7.966, 3.692, 1.277], [1.356, 0.3, 5.647], [3.011, 9.231, 6.98], [8.171, 9.007, 3.401], [0.833, 5.011, 5.304], [3.713, 1.706, 6.63], [4.549, 1.899, 3.73], [7.649, 4.618, 9.289], [5.016, 4.087, 2.045], [1.217, 2.253, 2.292], [9.074, 10.326, 8.201], [6.166, 7.465, 5.015], [2.811, 4.109, 10.328], [5.78, 1.605, 8.794], [6.754, 3.671, 4.083], [1.4, 7.333, 3.624], [4.426, 5.363, 4.981], [2.125, 6.893, 6.345], [9.916, 6.975, 1.432], [0.203, 1.335, 7.521], [10.122, 4.705, 0.066], [10.589, 2.559, 5.141], [2.675, 9.916, 3.92], [0.51, 10.297, 10.199], [8.406, 0.328, 5.751], [2.652, 3.39, 4.674], [4.608, 9.528, 1.084], [5.22, 9.539, 3.536], [6.746, 9.636, 8.703], [8.931, 6.434, 7.484], [0.216, 8.544, 7.055], [1.448, 6.126, 8.634], [0.531, 2.485, 10.338], [3.155, 0.999, 8.998], [9.497, 1.378, 2.784], [9.607, 7.718, 9.726], [4.174, 6.873, 1.9]], "Si": [[10.335, 4.094, 4.673], [4.776, 6.856, 5.548]], "Y": [[8.256, 2.165, 4.473], [0.851, 0.145, 3.03], [2.839, 10.326, 10.605], [5.085, 3.25, 5.531]]}}, "run_times": ["melt and quench on the learned potential PET-MAD-S 1.6 (with VASP's single points, to correct its pressure), 6 runs (100 atoms): 3,410 to 7,679 s each on 4 vCPUs (AMD EPYC, Intel Xeon).", "r²SCAN+rVV10 relaxation in VASP, 6 runs (100 atoms): 281 to 565 s each on 16 vCPUs (AMD EPYC, Intel Xeon).", "r²SCAN response to a field in VASP, 4 runs (100 atoms): 904 to 2,010 s each on 16 vCPUs (AMD EPYC, Intel Xeon).", "r²SCAN+rVV10 force constants in VASP, 4 runs (100 atoms): 610 to 1,058 s each on 16 vCPUs (AMD EPYC).", "r²SCAN+rVV10 elastic constants in VASP, 5 runs (100 atoms): 886 to 1,366 s each on 16 vCPUs (AMD EPYC).", "HSE06 levels in VASP, 4 runs (100 atoms): 315 to 647 s each on 16 vCPUs (AMD EPYC).", "r²SCAN optical spectrum in VASP, 4 runs (100 atoms): 577 to 951 s each on 16 vCPUs (AMD EPYC, Intel Xeon).", "r²SCAN+rVV10 elastic constants in VASP, with no result: 1,211 s on 16 vCPUs (AMD EPYC)."]}